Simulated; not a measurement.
{"what": "Modifying a surface, as before an etch: H replaced by F, on diamond(100)-(2×1), with one H on each dimer atom", "coverage": "4 exchanges in the cell, which is 4.0 per nm², or 1/4 for each (1×1) cell of the unreconstructed face", "series": "The coverage changes, through 1, 4, 8, 12 and 16 in the cell.", "method": "Plane-wave PAW DFT in our DFT code, with a smooth cutoff centred on 570 eV, a Γ-centred 3×3 mesh, a dipole correction, and Gaussian smearing of 0.02 eV, extrapolated to zero. Slabs and gases were relaxed in r²SCAN+rVV10. RPBE, rev-vdW-DF2 and HSE06 are single points on the r²SCAN+rVV10 structures and lattice, and of those only rev-vdW-DF2 has dispersion. The cell keeps the untreated lattice, so a modified layer can be strained. Energies have no zero-point, thermal or spin–orbit terms, and none is a barrier. Each slab's energy had a search for lower electronic states, spin-polarised ones included (a lighter one in HSE06). Each gas is the lowest of a few shapes, in each functional's own lowest spin, which needn't be the measured ground state.", "starting_surface": "C₁₂₈H₃₂, over 101.2 Å². The slab was cut from the bulk crystal, with 8 atomic layers and a back of H-ended dimers. The lowest 3 layers and their H are held.", "search": "Basin hopping with short anneals, on the learned potentials PET-MAD-XS and PET-MAD-S (1.6), which have no spin, tried 6,554 structures, with the added atoms on the surface, in its bonds and beneath it. The lowest structures with other added elements were also tried here, first on a learned potential. The surface's own atoms could move, but none was added or lost beyond the exchange, which fixes only the net composition. A structure didn't count if a molecule had come off (but for a hydride that hydrogen bonds hold), if two like added atoms had bonded, if one lay among the held atoms, or if it stood over 6 Å above the starting top. DFT calculated 16 of them and relaxed 16, with PET-MAD-S choosing the optimiser's steps. The lowest in this cell needn't be the real surface's form, nor one that it can reach.", "known_errors": "This kind's check against measurements passed for structures, and missed for energies and levels. In r²SCAN+rVV10, 25 bond lengths of adatoms on metals, Si and Ge were off by a mean 1.3% (0.03 Å), and the commonest site was right in all 30 layers, though for I on Ni(100) the lowest structure was a rebuilt one, and not the measured overlayer. It overbound H, O, Cl and I on metals by a mean 12% of the bond to the free atom (0.41 eV in 14 cases, against a mark of 8%), and by 28% in the four with a halogen. On those 14, rev-vdW-DF2 erred by 12% and RPBE by 5%. They take the lowest calculated coverage, which can be below the measured one. In r²SCAN+rVV10, eight changes of a work function, ionisation energy or electron affinity were off by a mean 38% (0.51 eV, against a mark of 25%), and 11 of 12 measured signs were right. The largest error was 87% (2.6 eV), for O on diamond, where the search found a rebuilt layer that the real surface needn't have. No binding energy was checked on a semiconductor. Against nine measured enthalpies of reactions among main-group gases, the bare electronic energies were off by a mean 2% (0.16 eV) in r²SCAN+rVV10, 8% in RPBE, 5% in rev-vdW-DF2 and 2% in HSE06. Against four of tungsten's fluorides, which also lack spin–orbit coupling, r²SCAN+rVV10 overbound by a mean 7% (0.9 eV). Removal energies haven't been checked against measurements, and aren't etch rates. They can jump by several eV between coverages, with how well the hole heals. Of about 1,600 whose remaining atoms another calculation also reached, a fifth were over 10% lower with the rest in its lowest known form. RPBE's removal energies can be far below the others'. In one test each on Si, TiN and HfO₂, relaxing the slabs in RPBE at its own volume raised them by 1, 5 and 19% (up to 0.65 eV), which closed under a fifth of that difference. A second search, twice as hard and from another seed, ended over 0.05 eV a cell above or below the first in 3 of 78 plain overlayers, and in 33 of 76 rebuilt layers. Those 33 differed by a median 3% of the mean reaction energy (0.04 eV), and four by over 10%. On the same structures and one k-point, VASP differed from our DFT code by a mean 0.7% in both 173 reaction energies (0.01 eV) and 100 removal energies (0.03 eV).", "lowest_structure_in_r²SCAN+rVV10": "The added atoms lie on the surface, and break none of its back bonds.", "reaction_energies_eV (negative is downhill)": [{"reaction": "H(surface) + HF(g) → F(surface) + H₂(g)", "mean_from_the_starting_surface": {"r²SCAN+rVV10": 0.66, "RPBE": 0.85, "rev-vdW-DF2": 0.65, "HSE06": 0.86}, "methods_on_its_sign": "they agree", "mean_from_1_to_4_in_the_cell": {"r²SCAN+rVV10": 0.66, "RPBE": 0.85, "rev-vdW-DF2": 0.65, "HSE06": 0.86}}, {"reaction": "H(surface) + 1/2 F₂(g) → F(surface) + 1/2 H₂(g)", "mean_from_the_starting_surface": {"r²SCAN+rVV10": -2.15, "RPBE": -1.85, "rev-vdW-DF2": -2.07, "HSE06": -2.05}, "methods_on_its_sign": "they agree"}], "taking_off_an_atom": {"about": "The energy to take one atom of the surface into the gas, alone or with ligands from within 5 Å. PET-MAD-S ranked up to 12 unlike atoms that have enough within that reach, mostly with only their own and the nearest others, and DFT relaxed what the easiest of those left behind. That had no further search, so each value is an upper bound on its reaction's energy in this cell. A lone atom was taken from a modified site. Bonds and moves are net changes, since a like atom can drop into the hole. Only these products were tried.", "from_this_surface": [{"leaves_as": "CF(g)", "its_unpaired_electrons_in_r²SCAN+rVV10": 1, "energy_eV": {"r²SCAN+rVV10": 9.21, "RPBE": 8.29, "rev-vdW-DF2": 9.16, "HSE06": 9.49}, "methods_on_the_sign": "they agree", "bonds_cut": {"C–C": 3}, "its_ligands": "It had 1 of its 1 ligand already.", "atoms_tried": 6, "largest_move_of_the_rest_Å": 0.37}, {"leaves_as": "CF₂(g)", "its_unpaired_electrons_in_r²SCAN+rVV10": 0, "energy_eV": {"r²SCAN+rVV10": 8.82, "RPBE": 7.63, "rev-vdW-DF2": 8.66, "HSE06": 9.07}, "methods_on_the_sign": "they agree", "bonds_cut": {"C–C": 3, "C–F": 1}, "its_ligands": "It had 1 of its 2 ligands, and took 1 from other atoms.", "atoms_tried": 6, "largest_move_of_the_rest_Å": 0.42}], "from_the_starting_surface": [{"leaves_as": "CH(g)", "its_unpaired_electrons_in_r²SCAN+rVV10": 1, "energy_eV": {"r²SCAN+rVV10": 10.74, "RPBE": 10.02, "rev-vdW-DF2": 10.79, "HSE06": 11.13}, "methods_on_the_sign": "they agree", "bonds_cut": {"C–C": 3}, "its_ligands": "It had 1 of its 1 ligand already.", "atoms_tried": 3, "largest_move_of_the_rest_Å": 0.38}]}, "the_modified_layer": {"about": "All in r²SCAN+rVV10, as means over each group. For the surface's own atoms, two numbers are the values before and after the modification. Bonds are judged by distance. A back bond joins two of the starting surface's atoms, other than H and terminal groups, and counts as broken once it's 25% longer or another atom has gone into it. ICOHP (more negative for a stronger covalent bond, and not a bond energy) and the bond order ICOBI come from our DFT code's own, still provisional projection, and compare only between bonds of the same elements. Bader's charges are left out where their basins are in doubt. Löwdin's depend on the projection, and show only trends.", "added_atoms": [{"atoms": "4 F, bonded to 1 C", "height_over_those_Å": 1.29, "Bader_charge_e": -0.69, "Löwdin_charge_e": -0.3, "F–C": {"length_Å": 1.396, "ICOHP_eV": -11.34, "ICOBI": 0.84}}], "lowest_and_highest_added_atom_over_the_starting_top_Å": [0.23, 0.26], "mean_distance_to_the_nearest_like_added_atom_Å": {"F": 5.03}, "the_surface's_atoms": [{"atoms": "4 C, bonded to 1 F of the added atoms", "rise_Å": -0.02, "Bader_charge_e": [0.01, 0.54], "change_of_Löwdin_charge_e": 0.46, "back_bonds_an_atom": {"before": 3.0, "kept": 3.0}, "kept_back_bonds": {"to": "C", "length_Å": [1.566, 1.558], "ICOHP_eV": [-10.07, -10.38], "ICOBI": [0.961, 0.944]}}], "broken_back_bonds_in_the_cell": 0}, "levels_eV": {"about": "The edges are the highest filled and lowest empty levels on the mesh, from the vacuum over the top face. The whole slab's are often states of its untreated back, so the upper half's take only levels with a third or more of their weight above about the starting slab's middle, and can jump by 1 eV or more as a level crosses that share. They are a thin slab's, which may be surface states, and aren't the bulk's ionisation energy or electron affinity.", "edges": {"r²SCAN+rVV10": {"before": {"whole_slab": [-4.39, -0.44], "upper_half": [-4.39, -0.44]}, "after": {"whole_slab": [-5.58, -1.65], "upper_half": [-5.58, -0.43]}}, "HSE06": {"before": {"whole_slab": [-4.87, -0.55], "upper_half": [-4.87, -0.55]}, "after": {"whole_slab": [-6.13, -1.82], "upper_half": [-6.13, -0.55]}}}, "rise_of_the_vacuum_level_over_the_held_atoms'_potential": {"r²SCAN+rVV10": 1.21, "RPBE": 1.16, "rev-vdW-DF2": 1.17, "HSE06": 1.28}}, "other_structures": {"others_that_r²SCAN+rVV10_relaxed_to_within_0.01_to_0.2_eV_a_cell": 6}, "structure": {"about": "Relaxed in r²SCAN+rVV10, in Cartesian Å, and without its 80 deepest atoms.", "cell": [[10.062, 0.0, 0.0], [0.0, 10.062, 0.0], [0.0, 0.0, 28.0]], "added": ["F 10.06 3.86 10.39", "F 10.06 8.89 10.39", "F 5.03 6.21 10.36", "F 5.03 1.18 10.36"], "others": ["H 5.03 3.72 10.14", "H 5.03 8.75 10.14", "H 7.55 3.76 10.14", "H 2.52 3.76 10.14", "H 2.52 8.79 10.14", "H 7.55 8.79 10.14", "H 0.00 6.35 10.12", "H 0.00 1.32 10.12", "H 7.55 6.32 10.11", "H 2.52 6.32 10.11", "H 2.52 1.28 10.11", "H 7.55 1.28 10.11", "C 7.55 3.34 9.13", "C 2.52 3.34 9.13", "C 7.55 8.37 9.13", "C 2.52 8.37 9.13", "C 5.03 3.34 9.12", "C 5.03 8.37 9.12", "C 7.55 1.72 9.11", "C 7.55 6.75 9.11", "C 2.52 6.75 9.11", "C 2.52 1.72 9.11", "C 0.00 1.72 9.10", "C 0.00 6.75 9.10", "C 0.00 3.33 9.10", "C 0.00 8.36 9.10", "C 5.03 6.77 9.08", "C 5.03 1.73 9.08", "C 6.29 3.71 8.32", "C 3.77 3.71 8.32", "C 6.29 8.74 8.32", "C 3.77 8.74 8.32", "C 8.80 3.71 8.31", "C 1.26 3.71 8.31", "C 8.80 8.74 8.31", "C 1.26 8.74 8.31", "C 8.80 6.40 8.29", "C 1.26 6.40 8.29", "C 8.80 1.37 8.29", "C 1.26 1.37 8.29", "C 6.29 6.40 8.29", "C 3.77 6.40 8.29", "C 6.29 1.37 8.29", "C 3.77 1.37 8.29", "C 6.29 5.04 7.49", "C 3.77 5.04 7.49", "C 6.29 0.01 7.49", "C 3.77 0.01 7.49", "C 8.80 5.04 7.49", "C 1.26 5.04 7.49", "C 8.80 0.01 7.49", "C 1.26 0.01 7.49", "C 6.29 7.59 7.31", "C 6.29 2.56 7.31", "C 3.77 7.59 7.31", "C 8.80 7.59 7.31", "C 8.80 2.56 7.31", "C 1.26 7.59 7.31", "C 1.26 2.56 7.31", "C 3.77 2.56 7.31", "C 5.03 5.04 6.57", "C 7.55 5.04 6.57", "C 2.52 5.04 6.57", "C 7.55 0.01 6.57", "C 2.52 0.01 6.57", "C 5.03 0.01 6.57", "C 0.00 5.04 6.57", "C 0.00 0.01 6.57", "C 7.55 2.56 6.46", "C 7.55 7.59 6.46", "C 2.52 7.59 6.46", "C 2.52 2.56 6.46", "C 5.03 7.59 6.46", "C 5.03 2.56 6.46", "C 0.00 7.59 6.46", "C 0.00 2.56 6.46"]}, "run_times": ["r²SCAN+rVV10 relaxation of the starting surface in our DFT code, with other functionals' single points (160 atoms): 915 s on 16 vCPUs (Intel Xeon).", "r²SCAN+rVV10 relaxations of a gas in our DFT code, with other functionals' single points, 6 runs (2 to 3 atoms): 29 to 1,851 s each on 8 vCPUs (AMD EPYC).", "relaxations with the treatment undone, on the learned potential PET-MAD-S (1.6): 195 s on 16 vCPUs (Intel Xeon).", "r²SCAN+rVV10 relaxations of the surfaces that products leave behind, in our DFT code, with other functionals' single points, 3 runs (158 atoms): 2,944 to 8,029 s each on 16 vCPUs (AMD EPYC, AMD EPYC 9755, Intel Xeon).", "HSE06 single points in our DFT code, from r²SCAN+rVV10's states, 2 runs (158 atoms): 101 to 134 s each on one H100.", "a look for atoms to remove, on the learned potential PET-MAD-S (1.6): 74 s on 16 vCPUs (Intel Xeon).", "basin hopping on the learned potentials PET-MAD-XS and PET-MAD-S (1.6), 2 runs (160 atoms): 2,026 to 3,560 s each on 16 vCPUs (AMD EPYC, Intel Xeon).", "r²SCAN+rVV10 relaxations of a coverage's candidates in our DFT code, with other functionals' single points (160 atoms): 3,425 s on 16 vCPUs (Intel Xeon).", "relaxations with a learned potential, and not DFT, 3 runs (160 atoms): 2 s each on one shared H100."]}